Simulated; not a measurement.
{"material": "amorphous Si₆₀B₄₀ oxynitride with 50% N", "nominal_atomic_percent": {"B": 16.39, "N": 29.51, "O": 29.51, "Si": 24.59}, "how_its_cells_were_made": "The learned potential PET-MAD-S 1.6 cooled 6 melts of about 100 atoms (starting temperature 3700 to 4400 K) at 100 to 120 K/ps, with its pressure corrected to DFT's, to 45% of their starting temperature, and then to 300 K in a few ps. VASP, in r²SCAN+rVV10 without spin, then relaxed each glass's atoms and volume at 0 K. Springs kept the hot anions from pairing. So fast a quench leaves more disorder than a real glass has, and the composition may really crystallise or unmix.", "caution": "Some of these results are doubtful; see the notes after them.", "cell": "Number 6 of 6. One cell's values scatter about the glass's.", "atoms_in_the_cell": {"B": 17, "N": 29, "O": 30, "Si": 24}, "structure": {"method": "A learned potential's quench, last relaxed in r²SCAN+rVV10 by our DFT code.", "cubic_cell_side_angstrom": 10.402, "positions_angstrom": {"B": [[10.16, 0.74, 3.23], [8.58, 6.8, 9.03], [4.29, 5.63, 5.16], [2.62, 7.46, 4.47], [7.34, 9.09, 2.06], [7.59, 0.91, 2.65], [1.95, 2.18, 5.38], [0.18, 7.61, 7.92], [6.0, 2.9, 2.42], [6.34, 5.07, 1.42], [8.59, 2.52, 1.97], [3.92, 8.95, 1.7], [9.93, 9.27, 5.03], [6.81, 5.68, 10.13], [4.44, 9.56, 8.1], [0.43, 7.42, 3.17], [6.4, 1.45, 0.42]], "N": [[1.0, 3.39, 7.96], [10.01, 6.33, 2.3], [9.49, 9.49, 6.43], [7.82, 7.85, 2.52], [4.36, 7.76, 1.46], [3.17, 5.28, 1.53], [7.48, 5.84, 8.84], [9.2, 7.32, 7.82], [9.12, 4.51, 6.68], [5.49, 5.35, 0.24], [7.56, 5.62, 0.98], [3.94, 6.99, 4.91], [6.76, 3.32, 7.45], [9.87, 7.98, 4.35], [7.06, 2.08, 1.69], [8.91, 1.38, 2.77], [4.13, 8.45, 7.28], [4.88, 2.23, 2.96], [1.43, 7.78, 8.13], [7.34, 8.43, 5.42], [3.63, 4.64, 4.3], [2.74, 1.62, 9.22], [1.35, 4.11, 2.71], [9.12, 1.84, 6.97], [3.7, 9.41, 9.36], [3.26, 10.16, 1.99], [5.01, 1.21, 0.43], [1.7, 6.73, 3.72], [6.94, 10.12, 3.08]], "O": [[6.99, 0.8, 5.68], [0.89, 0.44, 7.96], [0.81, 0.81, 2.4], [1.14, 4.26, 0.02], [7.21, 9.07, 8.24], [9.2, 10.23, 9.01], [5.01, 0.43, 8.05], [7.61, 3.22, 4.94], [10.21, 0.05, 4.38], [0.7, 2.71, 5.39], [1.28, 9.99, 0.16], [6.15, 4.24, 2.49], [7.74, 5.98, 4.61], [2.68, 2.06, 4.23], [4.99, 9.67, 4.97], [3.46, 6.7, 9.5], [3.94, 3.63, 7.9], [2.5, 8.77, 4.95], [4.97, 2.75, 5.61], [7.17, 1.1, 9.76], [9.21, 3.66, 1.75], [9.72, 4.44, 4.18], [0.17, 1.89, 10.08], [2.62, 1.87, 6.52], [9.0, 7.32, 10.24], [0.85, 8.54, 2.29], [5.14, 5.27, 6.2], [9.05, 3.81, 9.23], [2.8, 2.43, 1.3], [7.43, 9.41, 0.68]], "Si": [[4.02, 8.54, 5.62], [3.93, 1.38, 1.79], [1.25, 0.8, 9.51], [8.46, 4.62, 5.1], [8.23, 7.5, 4.21], [2.5, 5.33, 3.15], [3.01, 7.98, 8.61], [8.2, 8.51, 6.97], [0.19, 3.39, 9.47], [7.55, 2.21, 6.26], [6.58, 9.87, 4.81], [4.12, 0.66, 9.45], [10.25, 3.16, 6.71], [8.04, 4.38, 8.05], [10.19, 4.67, 2.68], [7.72, 9.97, 9.55], [5.19, 3.78, 6.86], [9.75, 0.34, 7.53], [8.67, 6.8, 1.39], [2.16, 3.92, 1.24], [2.6, 2.69, 7.91], [4.05, 2.96, 4.3], [4.1, 6.33, 0.56], [1.51, 9.88, 1.77]]}}, "density": {"method": "The volume that VASP's r²SCAN+rVV10 gave after the learned potential's quench.", "known_error": "It was 4% from the measured density (root mean square) in 45 oxide glasses and dense films.", "g_per_cm3": 2.57}, "thermal_conductivity": {"method": "Calculated by the harmonic theory of Allen and Feldman, in r²SCAN+rVV10 without spin, by our plane-wave PAW DFT code. That relaxed the cell's atoms again at its volume, to 0.003 eV/Å, and found its force constants by perturbation theory, at 500 eV and Γ. They were interpolated to 4×4×4 wavevectors, with the long-ranged forces of the Born charges. A mode's diffusivity sums its couplings to the others by the heat flux, and we gave that sum's delta function a Gaussian's standard deviation of 2 meV, which is four spacings of the lower half of the modes. The modes have Bose–Einstein statistics, and the structure is frozen at every temperature. Anharmonicity, the long free paths of sound waves, any electrons' heat and a film's interfaces are left out.", "known_error": "It usually reads low, and it failed its check on films. For about 55 bulk oxide glasses at room temperature, it gave a median 0.8 of the measured value, and 0.65 to 1.1 for eight in ten. About a quarter of those were measured as diffusivities, which we multiplied by our own heat capacities. For 19 oxide and nitride films the median was 0.8 too, but that range was 0.5 to 1.6, and it predicted the changes between one laboratory's films no better than assuming none. In–Zn and In–Ga–Zn oxides read 0.45 to 0.75, and no oxide of Hf or Zr could be checked. Other temperatures are nearly unchecked, and the cold values can be much lower still, as Si₃N₄'s was at 100 K.", "at_300_k_w_per_m_k": 0.986, "along_x_y_and_z_at_300_k_w_per_m_k": [0.977, 0.918, 1.06], "by_temperature_w_per_m_k": {"100 K": 0.396, "150 K": 0.603, "200 K": 0.763, "250 K": 0.888, "300 K": 0.986, "400 K": 1.13, "500 K": 1.22, "600 K": 1.28}}, "dielectric_response": {"method": "Perturbation theory in r²SCAN+rVV10 by our DFT code, on a shifted 2×2×2 mesh, with the ions' part from the harmonic modes at Γ. One soft mode can dominate that part in a cell.", "known_error": "These weren't themselves checked against measurements. In 356 oxide cells both constants were a median 2% above those of a method in VASP, whose static constant erred by about 25% against measured oxides. That one was 1.6 to 1.8 times too high for five of nine films with much La or Zr, and only 0.4 to 0.6 of the four highest measured constants, those of Nb₂O₅, SrTa₂O₆, LaLuO₃ and a bismuth borate.", "electronic_dielectric_constant": 3.04, "static_dielectric_constant": 5.46, "mean_born_charges_e": {"B": 2.03, "N": -2.07, "O": -1.77, "Si": 3.29}}, "notes_on_the_results": {"caution": ["In this cell, as last relaxed in r²SCAN+rVV10 by our DFT code, boron has only two neighbours within 2 Å at 2 of 17 sites. The learned potential's fast quench often leaves such atoms, which a real glass needn't have. In r²SCAN+rVV10, cells with them typically have a harmonic mode at 1,800 to 2,100 cm⁻¹, which cells without them lack."]}, "run_times": ["r²SCAN+rVV10 relaxation, perturbation theory with a field and Allen–Feldman sums in our DFT code (100 atoms): 303 s on 16 vCPUs (AMD EPYC)."]}